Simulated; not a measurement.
{"formula": "Sr3Pd20P6", "space_group": "Fm-3m", "property": "electric field gradients and quadrupole couplings", "method": {"name": "r²SCAN", "program": "dft", "known_error": "In our tests on 74 crystals, 83 quadrupole couplings of various elements lay typically 10% from the measured ones, and within 25% four times in five, though small ones can be far off."}, "notes": ["The gradients are for atoms at rest. Vzz is the tensor's principal value of largest size. A site's number counts its element's sites in the structure's order."], "caution": "Some of these results are doubtful; see the notes after them.", "values": {"sites": {"Sr1": {"Vzz_1e21_V_per_m2": 0.0}, "Sr2": {"Vzz_1e21_V_per_m2": 0.0}, "Pd1": {"Vzz_1e21_V_per_m2": null}, "Pd2": {"Vzz_1e21_V_per_m2": null}, "P": {"Vzz_1e21_V_per_m2": 0.25, "asymmetry": 0.0, "Vzz_axis": "along ⟨100⟩"}}}, "structure": {"cell": {"a": 12.303}, "sites": [["Sr", "4a", 0, 0, 0], ["Sr", "8c", 0.25, 0.25, 0.25], ["Pd", "32f", 0.3878, 0.3878, 0.3878], ["Pd", "48h", 0, 0.1737, 0.1737], ["P", "24e", 0.2628, 0, 0]], "relaxed_in": "r²SCAN", "starting_structure": "a calculated one from the Alexandria database"}, "ground_state": {"method": "r²SCAN", "program": "dft", "energy_above_hull_meV_per_atom": 35, "magnetic_order": "none"}, "notes_on_the_results": {"notes": ["In 10²¹ V/m², Vzz comes out as +1.51 (asymmetry 0.00) at Pd1 and +3.01 (asymmetry 0.61) at Pd2. That isn't given as a value, since it's what is left of large parts that cancel, on which our codes have disagreed.", "At P, a coarser mesh of k-points changes the gradient by 13%.", "Among the atoms of P, Vzz lies along 3 different directions.", "By Löwdin's projections, P's p orbital along the axis of Vzz holds 1.20 electrons, and the two across it 1.20 each on average. These counts move charge from anions to cations, so they compare only between sites with like neighbours, and to about 0.03 electron. In our tests an imbalance of under 0.2 electron followed the gradient poorly."]}, "run_times": {"this_property": ["r²SCAN single point with electric field gradients (29 atoms, 6×6×6 k-mesh): 14 s on 16 vCPUs (Intel Xeon).", "r²SCAN single point with electric field gradients (29 atoms, 5×5×5 k-mesh): 49 s on 4 vCPUs (Intel Xeon).", "r²SCAN single point (29 atoms, 6×6×6 k-mesh): 16 s on 16 vCPUs (Intel Xeon).", "Together these used 11 vCPU-minutes."]}}